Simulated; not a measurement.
{"formula": "Ba2PoO", "space_group": "P4/nmm", "property": "refractive index and optical absorption", "method": {"name": "r²SCAN with spin–orbit coupling, by independent particles, with the shift that would give HSE06's gap without the coupling, and without excitons, local fields or phonons", "program": "dft", "known_error": "In our tests it missed 15 measured gaps of compounds of Tl, Pb or Bi by 0.4 eV on average, mostly too low, and eight refractive indices were 4% too high."}, "notes": ["Each transition is smeared by 0.1 eV, which limits how well an onset is placed.", "The remaining notes are on the crystal's structure and ground state.", "Nearly all the compounds of Po from which the hull is built are copies of like elements' compounds, so a missing competing phase is likelier than usual.", "Without spin–orbit coupling, the gap in r²SCAN+rVV10 of a compound of Pb, Bi or Po can be far wider than the real one, as it is in PbTe and Bi₂Te₃.", "With spin–orbit coupling a gap in r²SCAN+rVV10 is usually too narrow, so it needn't be nearer the real one than the gap without."], "caution": "Some of these results are doubtful; see the notes after them.", "structure": {"origin_choice": 2, "cell": {"a": 5.092, "c": 10.093}, "sites": [["Ba", "2a", 0.75, 0.25, 0], ["Ba", "2c", 0.25, 0.25, 0.3296], ["Po", "2c", 0.25, 0.25, 0.7015], ["O", "2c", 0.25, 0.25, 0.0875]], "relaxed_in": "r²SCAN+rVV10", "starting_structure": "a guess, made by putting other elements into another crystal's structure, with its cell estimated from like compounds, by learned potentials and a fit to DFT's volumes"}, "values": {"refractive_index_at_long_wavelengths": 2.35, "electronic_permittivity": 5.5, "refractive_index_at_589_nm": 2.6, "refractive_index_at_589_nm_by_polarisation": {"across c": 2.68, "along c": 2.45}, "birefringence_at_long_wavelengths": 0.099, "birefringence_at_589_nm": 0.225, "abbe_number": null, "onset_of_direct_absorption_at_1_per_μm_eV": 1.97, "onset_above_band_gap_eV": 0.15, "onset_of_direct_absorption_at_10_per_μm_eV": 2.89, "direct_absorption_at_589_nm_per_μm": 1.8, "efficiency_of_an_ideal_solar_cell_0.5_μm_thick_by_direct_absorption_percent": 21.1}, "ground_state": {"method": "r²SCAN+rVV10", "program": "dft", "energy_above_hull_meV_per_atom": 0, "magnetic_order": "none"}, "notes_on_the_results": {"notes": ["Every transition is moved up by 0.38 eV, which without the coupling would make the least direct gap 2.40 eV, as in HSE06. The coupling narrows r²SCAN's least direct gap by 0.58 eV, to 1.44 eV, which the shift makes 1.83 eV. It narrows r²SCAN's band gap by 0.58 eV, and the same change turns the 2.40 eV in HSE06 into 1.83 eV.", "The absorption at 589 nm is rough: near that height above the edge, a sum on this k-mesh without the coupling can give over three times the converged absorption. The absorption that is given below without the coupling is the converged one.", "Some polarisation reaches 1 per μm at 1.94 eV, and at 2.72 eV all of them do, a spread of 0.78 eV. By axis, it is first reached at 1.94 eV across c and 2.72 eV along c.", "Up to 9 eV, the mean ε₂, smoothed by 0.1 eV, has peaks of 6.7 at 4.9 eV and 6.3 at 6.5 eV.", "Light of 589 nm lies above the direct gap, so the index there is the real part of a complex one, which we haven't tested and which can change fast with the wavelength. The mean index rises by 0.1733 from 656 to 486 nm, for an Abbe number of 9.3, which doesn't count, since the crystal absorbs at or near those wavelengths.", "Sunlight (AM1.5G) offers 18.9 mA/cm² above the band gap of 1.83 eV, of which a film 500 nm thick on a mirror, with no reflection at its front, absorbs 15.1. With only the radiative loss of a perfect absorber with that gap, a film's efficiency would be 21.1%.", "Without the coupling, by the same functional and shift, absorption would reach 1 per μm at 2.59 eV, which is 0.19 eV above its band gap of 2.40 eV; the spread between polarisations would be 0.66 eV; the index at 589 nm would be 2.48; a film's efficiency would be 10.2%.", "HSE06's own gap with the coupling is 1.70 eV, where this spectrum takes 1.83."]}, "run_times": {"this_property": ["r²SCAN single point, 2 runs (8 atoms): 5 s (75 k-points) and 13 s (150 k-points) on 4 vCPUs.", "r²SCAN single point with band energies, 2 runs (8 atoms, 75 k-points): 9 s (bands at 3 k-points) and 10 s (bands at 43 k-points) on 4 vCPUs.", "HSE06 single point with band energies (8 atoms, 75 k-points, bands at 3 k-points): 40 s on 16 vCPUs (Intel Xeon).", "r²SCAN+SOC single point with band energies (8 atoms, 75 k-points, with a search for the band edges over many further k-points): 86 s on 16 vCPUs (Intel Xeon).", "r²SCAN+SOC single point with independent-particle optics (8 atoms, 108 k-points, 6,912-point k-mesh for the optics, 132 empty bands): 47 min on 32 vCPUs (Intel Xeon).", "r²SCAN single point with independent-particle optics (8 atoms, 108 k-points, 6,912-point k-mesh for the optics, 66 empty bands): 6.1 min on 16 vCPUs (Intel Xeon).", "r²SCAN single point with independent-particle optics (8 atoms, 64 k-points, 66 empty bands, k·p interpolation between the k-points): 5.6 min on 4 vCPUs (Intel Xeon).", "Together these used 28 vCPU-hours."]}}